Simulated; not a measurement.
{"material": "Sr₀.₅Pb₀.₅TiO₃/K₀.₅Na₀.₅Nb₀.₅Sb₀.₅O₃ on Sr₀.₅Pb₀.₅TiO₃(001)", "family": "junctions of perovskite oxides", "design": {"substrate": "Sr0.5Pb0.5TiO3", "face": "001", "first": "Sr0.5Pb0.5TiO3", "second": "K0.5Na0.5Nb0.5Sb0.5O3"}, "junction": "Sr₀.₅Pb₀.₅TiO₃/K₀.₅Na₀.₅Nb₀.₅Sb₀.₅O₃ on Sr₀.₅Pb₀.₅TiO₃(001)", "structure": "perovskite", "substrate": "Sr₀.₅Pb₀.₅TiO₃", "face": "(001)", "method": {"program": "dft", "version": "0.2.0 for most permittivities and relaxations of superlattices", "settings": "PAW at 520 eV. Each layer is relaxed in r²SCAN as a strained bulk crystal. Its band edges are those of a dielectric-dependent hybrid, which is PBE0 with its share of exact exchange set once to the inverse of the layer's electronic permittivity in r²SCAN. r²SCAN adds the shifts from a finer k-mesh and from spin–orbit coupling. The potentials at the atoms of an r²SCAN superlattice line up the two layers, whose middles are held while the interfaces relax, and the barriers are the mean of its two interfaces'."}, "check_against_measurements": {"summary": "The barrier for holes was compared with five measured junctions (Schafranek et al., 2011; Treske et al., 2015; Baniecki et al., 2017; Kim et al., 2019; Hoffmann et al., 2026), which are too few for a verdict. Two of the five are photoemission values that their authors think 0.3 and 0.4 eV too small, and two more junctions were left out since laboratories disagree. Its mean error was 0.58 eV in a value, more than the measured values' mean size of 0.34 eV, and 0.43 eV in a change between two junctions, which beats predicting no change (0.73 eV) only through one of the five. Two barriers calculated as 1.1 eV were measured as 0.16 and 0.30 eV, and one calculated as −0.54 eV as 0.15 eV. HSE06, which hadn't been chosen beforehand, did better on the same five, with 0.37 eV in a value and 0.16 eV in a change. The barrier for electrons did worse than predicting no change, with a mean error of 1.2 eV on six junctions, whose values were derived from valence offsets and gaps, or from tunnelling fits that their authors call underestimates (Kim et al., 2017 and 2019; Cho et al., 2021). Alloys and the gaps are unchecked.", "properties": {"barrier for holes": {"bar": "missed, with too few cases, an error in a change of 0.43 eV, against a bar of 0.35 and 0.73 for predicting no change, and an error in a value of 0.58 eV, against a bar of 0.17", "least_change_taken_as_resolved": "0.75 eV"}}, "failed": {"barrier for electrons": "an error in a change of 0.83 eV, against a bar of 0.13 and 0.27 for predicting no change"}}, "warnings": "An alloy is one small ordered cell, the interfaces are undoped, and the atoms don't vibrate. Whether a layer could be grown, or would relax its strain, separate or take another structure, is untested. Each bulk layer keeps a centre of inversion, so a ferroelectric is calculated unpolarised. The superlattice's free planes can polarise. In five junctions with a titanate, barring their moves in the plane changed the r²SCAN line-up by up to 0.05 eV. Relaxed in the DFT code's r²SCAN, eleven alloys' lattice constants lay from 0.1% below to 0.8% above the interpolated ones, so an alloy's strains can be out by that much. Two B cations in equal amounts are in rock-salt order, whose gap may be far from a random alloy's. The layers share an AO plane at one interface and a BO₂ plane at the other, and the barriers are the mean of the two. Those planes leave no charge even where the cations' valences differ, so any electron gas is left out.", "definitions": "The barrier for electrons is the second layer's conduction edge less the first's, and that for holes is the first's valence edge less the second's. Of the four methods, the last is the result, and the only one that the check against measurements speaks of. The substrate only sets the lattice in the plane. Strain is positive under tension, against a lattice that in an alloy is interpolated linearly between calculated ones.", "barriers_from_the_first_layer_into_the_second_eV": {"r²SCAN": {"electrons": 0.675, "holes": 0.817}, "HSE06": {"electrons": 0.524, "holes": 1.193}, "dielectric-dependent hybrid": {"electrons": 0.799, "holes": 1.527}, "that hybrid with spin–orbit coupling": {"electrons": 0.826, "holes": 1.538}}, "calculated_alignment": "straddling (type I)", "layers": [{"material": "Sr₀.₅Pb₀.₅TiO₃", "is_an_ordered_model_of_an_alloy": true, "strains_along_the_cell_vectors_in_the_plane_percent": [0.0, 0.0], "principal_strains_in_the_plane_percent": [0.0, 0.0], "strain_along_the_growth_percent": 0.0, "mean_bonds_A": {"Ti–O": 1.962}, "mean_B_O_B_angles_degrees": {"in the plane": 175.0, "across the plane": 173.2}, "electronic_permittivity_r2scan": 6.53, "share_of_exact_exchange": 0.153, "orbitals_of_the_edges_r2scan": {"valence": {"O 2p": 0.737, "Pb 6s": 0.262}, "conduction": {"Ti 3d": 0.999}}, "gap_eV": {"r²SCAN": 1.815, "HSE06": 2.624, "dielectric-dependent hybrid": 2.596, "that hybrid with spin–orbit coupling": 2.56}, "structure_before_relaxing_A": {"symbols": ["O", "O", "O", "O", "O", "O", "O", "O", "O", "O", "O", "O", "Ti", "Ti", "Ti", "Ti", "Sr", "Pb", "Sr", "Pb"], "cell": [[5.544, 0.0, 0.0], [0.0, 5.544, 0.0], [0.0, 0.0, 7.84]], "positions": [[1.2474, 1.5246, -0.19601], [4.0194, 1.2474, 0.19601], [1.5246, 4.2966, -0.19601], [4.2966, 4.0194, 0.19601], [0.277186, 0.0, 1.96], [2.494814, 2.772, 1.96], [1.2474, 1.5246, 4.11601], [4.0194, 1.2474, 3.72399], [1.5246, 4.2966, 4.11601], [4.2966, 4.0194, 3.72399], [-0.277186, 0.0, 5.88], [3.049186, 2.772, 5.88], [0.0, 0.0, 0.0], [2.772, 2.772, 0.0], [0.0, 0.0, 3.92], [2.772, 2.772, 3.92], [2.772, 0.0, 1.96], [0.0, 2.772, 1.96], [2.772, 0.0, 5.88], [0.0, 2.772, 5.88]]}, "structure_after_relaxing_A": {"symbols": ["O", "O", "O", "O", "O", "O", "O", "O", "O", "O", "O", "O", "Ti", "Ti", "Ti", "Ti", "Sr", "Pb", "Sr", "Pb"], "cell": [[5.544, 0.0, 0.0], [0.0, 5.544, 0.0], [0.0, 0.0, 7.840378]], "positions": [[1.400156, 1.372017, 7.755066], [4.14113, 1.369316, 0.080047], [1.40287, 4.174684, 7.760331], [4.143844, 4.171983, 0.085312], [0.116346, 0.003936, 1.960094], [2.656643, 2.768425, 1.960094], [1.400156, 1.372017, 4.005501], [4.14113, 1.369316, 3.840142], [1.40287, 4.174684, 4.000236], [4.143844, 4.171983, 3.834877], [5.427654, -0.003936, 5.880283], [2.887357, 2.775575, 5.880283], [-0.0, -0.0, -0.0], [2.772, 2.772, -0.0], [-0.0, -0.0, 3.920189], [2.772, 2.772, 3.920189], [2.771118, -7.6e-05, 1.960094], [-0.005456, 2.771498, 1.960094], [2.772882, 7.6e-05, 5.880283], [0.005456, 2.772502, 5.880283]]}}, {"material": "K₀.₅Na₀.₅Nb₀.₅Sb₀.₅O₃", "is_an_ordered_model_of_an_alloy": true, "strains_along_the_cell_vectors_in_the_plane_percent": [0.0, 0.0], "principal_strains_in_the_plane_percent": [0.0, 0.0], "strain_along_the_growth_percent": 0.91, "mean_bonds_A": {"Nb–O": 1.973, "Sb–O": 1.968}, "mean_B_O_B_angles_degrees": {"in the plane": 172.4, "across the plane": 172.5}, "electronic_permittivity_r2scan": 4.32, "share_of_exact_exchange": 0.232, "orbitals_of_the_edges_r2scan": {"valence": {"O 2p": 0.999}, "conduction": {"O 2s": 0.199, "O 2p": 0.121, "Nb 4d": 0.365, "Sb 5s": 0.309}}, "gap_eV": {"r²SCAN": 3.307, "HSE06": 4.341, "dielectric-dependent hybrid": 4.922, "that hybrid with spin–orbit coupling": 4.924}, "structure_before_relaxing_A": {"symbols": ["O", "O", "O", "O", "O", "O", "O", "O", "O", "O", "O", "O", "Nb", "Sb", "Sb", "Nb", "K", "Na", "K", "Na"], "cell": [[5.544, 0.0, 0.0], [0.0, 5.544, 0.0], [0.0, 0.0, 7.84]], "positions": [[1.2474, 1.5246, -0.19601], [4.0194, 1.2474, 0.19601], [1.5246, 4.2966, -0.19601], [4.2966, 4.0194, 0.19601], [0.277186, 0.0, 1.96], [2.494814, 2.772, 1.96], [1.2474, 1.5246, 4.11601], [4.0194, 1.2474, 3.72399], [1.5246, 4.2966, 4.11601], [4.2966, 4.0194, 3.72399], [-0.277186, 0.0, 5.88], [3.049186, 2.772, 5.88], [0.0, 0.0, 0.0], [2.772, 2.772, 0.0], [0.0, 0.0, 3.92], [2.772, 2.772, 3.92], [2.772, 0.0, 1.96], [0.0, 2.772, 1.96], [2.772, 0.0, 5.88], [0.0, 2.772, 5.88]]}, "structure_after_relaxing_A": {"symbols": ["O", "O", "O", "O", "O", "O", "O", "O", "O", "O", "O", "O", "Nb", "Sb", "Sb", "Nb", "K", "Na", "K", "Na"], "cell": [[5.544, 0.0, 0.0], [0.0, 5.544, 0.0], [3.3e-05, -0.00042, 7.91101]], "positions": [[1.29909, 1.477998, 7.783863], [4.099174, 1.328088, 0.002712], [1.444859, 4.215492, 7.908298], [4.244943, 4.065582, 0.127146], [0.071988, 0.105969, 1.980053], [2.659502, 2.704685, 1.975384], [1.294123, 1.47228, 4.082651], [4.100531, 1.327441, 3.950243], [1.443502, 4.216139, 3.960766], [4.24991, 4.0713, 3.828359], [5.472045, -0.106389, 5.930957], [2.884531, 2.838894, 5.935626], [0.0, 0.0, 0.0], [2.772, 2.772, 0.0], [1.6e-05, -0.00021, 3.955505], [2.772016, 2.77179, 3.955505], [2.783116, -0.011864, 1.97782], [0.020468, 2.751052, 1.977561], [2.760917, 0.011443, 5.93319], [-0.020435, 2.792527, 5.933449]]}}], "superlattice": {"thicknesses_A": {"K₀.₅Na₀.₅Nb₀.₅Sb₀.₅O₃": 21.8, "Sr₀.₅Pb₀.₅TiO₃": 25.5}, "atoms_held": [1, 3, 6, 8, 11, 14, 17, 20, 23, 26, 29, 31, 34, 36, 39, 42, 45, 48, 51, 53, 56, 59, 63, 66, 70, 73, 76, 79, 82, 85, 89, 92, 95, 98, 102, 105, 108, 111, 115, 118], "structure_before_relaxing_A": {"symbols": ["O", "O", "O", "O", "O", "O", "O", "O", "O", "O", "O", "O", "O", "O", "O", "O", "O", "O", "O", "O", "O", "O", "O", "O", "O", "O", "O", "O", "O", "O", "O", "O", "O", "Nb", "Nb", "Nb", "Sb", "Sb", "Sb", "Sb", "Sb", "Nb", "Nb", "Nb", "K", "K", "K", "Na", "Na", "Na", "K", "K", "Na", "Na", "Na", "O", "O", "O", "O", "O", "O", "O", "O", "O", "O", "O", "O", "O", "O", "O", "O", "O", "O", "O", "O", "O", "O", "O", "O", "O", "O", "O", "O", "O", "O", "O", "O", "O", "O", "O", "O", "O", "O", "O", "Ti", "Ti", "Ti", "Ti", "Ti", "Ti", "Ti", "Ti", "Ti", "Ti", "Ti", "Ti", "Ti", "Sr", "Sr", "Sr", "Pb", "Pb", "Pb", "Sr", "Sr", "Sr", "Sr", "Pb", "Pb", "Pb"], "cell": [[5.544, 0.0, 0.0], [0.0, 5.544, 0.0], [9.1e-05, -0.001155, 47.236506]], "positions": [[1.299148, 1.477263, 47.109359], [1.29909, 1.477998, 7.783863], [1.299123, 1.477578, 15.694873], [4.099207, 1.327668, 7.913722], [4.09924, 1.327248, 15.824732], [1.444917, 4.214757, 47.233794], [1.444859, 4.215492, 7.908298], [1.444892, 4.215072, 15.819308], [4.244976, 4.065162, 8.038156], [4.245009, 4.064742, 15.949166], [0.071988, 0.105969, 1.980053], [0.072021, 0.105549, 9.891063], [0.072054, 0.105129, 17.802073], [2.659502, 2.704685, 1.975384], [2.659535, 2.704265, 9.886394], [2.659568, 2.703845, 17.797404], [1.294123, 1.47228, 4.082651], [1.294156, 1.47186, 11.993661], [1.294189, 1.47144, 19.904671], [4.100531, 1.327441, 3.950243], [4.100564, 1.327021, 11.861253], [4.100597, 1.326601, 19.772263], [1.443502, 4.216139, 3.960766], [1.443535, 4.215719, 11.871776], [1.443568, 4.215299, 19.782786], [4.24991, 4.0713, 3.828359], [4.249943, 4.07088, 11.739369], [4.249976, 4.07046, 19.650379], [5.472045, 5.437611, 5.930957], [5.472078, 5.437191, 13.841967], [2.884531, 2.838894, 5.935626], [2.884564, 2.838474, 13.846636], [2.884597, 2.838054, 21.757646], [0.0, 0.0, 0.0], [3.3e-05, 5.54358, 7.91101], [6.6e-05, 5.54316, 15.82202], [2.772033, 2.77158, 7.91101], [2.772066, 2.77116, 15.82202], [1.6e-05, 5.54379, 3.955505], [4.9e-05, 5.54337, 11.866515], [8.2e-05, 5.54295, 19.777525], [2.772016, 2.77179, 3.955505], [2.772049, 2.77137, 11.866515], [2.772082, 2.77095, 19.777525], [2.783116, 5.532136, 1.97782], [2.783149, 5.531716, 9.88883], [2.783182, 5.531296, 17.79984], [0.020468, 2.751052, 1.977561], [0.020501, 2.750632, 9.888571], [0.020534, 2.750212, 17.799581], [2.760917, 0.011443, 5.93319], [2.76095, 0.011023, 13.8442], [5.523565, 2.792527, 5.933449], [5.523598, 2.792107, 13.844459], [5.523631, 2.791687, 21.755469], [1.400247, 1.370862, 23.63006], [1.400247, 1.370862, 31.470438], [1.400247, 1.370862, 39.310816], [4.141221, 1.368161, 23.795419], [4.141221, 1.368161, 31.635797], [4.141221, 1.368161, 39.476175], [4.14113, 1.369316, 0.080047], [1.402961, 4.173529, 23.635325], [1.402961, 4.173529, 31.475703], [1.402961, 4.173529, 39.316081], [4.143935, 4.170828, 23.800684], [4.143935, 4.170828, 31.641062], [4.143935, 4.170828, 39.48144], [4.143844, 4.171983, 0.085312], [0.116437, 0.002781, 25.675466], [0.116437, 0.002781, 33.515844], [0.116437, 0.002781, 41.356222], [2.656734, 2.76727, 25.675466], [2.656734, 2.76727, 33.515844], [2.656734, 2.76727, 41.356222], [1.400247, 1.370862, 27.720873], [1.400247, 1.370862, 35.561251], [1.400247, 1.370862, 43.401629], [4.141221, 1.368161, 27.555514], [4.141221, 1.368161, 35.395892], [4.141221, 1.368161, 43.23627], [1.402961, 4.173529, 27.715608], [1.402961, 4.173529, 35.555986], [1.402961, 4.173529, 43.396364], [4.143935, 4.170828, 27.550249], [4.143935, 4.170828, 35.390627], [4.143935, 4.170828, 43.231005], [5.427745, 5.538909, 21.755277], [5.427745, 5.538909, 29.595655], [5.427745, 5.538909, 37.436033], [5.427745, 5.538909, 45.276411], [2.887448, 2.77442, 29.595655], [2.887448, 2.77442, 37.436033], [2.887448, 2.77442, 45.276411], [9.1e-05, 5.542845, 23.715372], [9.1e-05, 5.542845, 31.55575], [9.1e-05, 5.542845, 39.396128], [2.772091, 2.770845, 23.715372], [2.772091, 2.770845, 31.55575], [2.772091, 2.770845, 39.396128], [2.772, 2.772, 0.0], [9.1e-05, 5.542845, 27.635561], [9.1e-05, 5.542845, 35.475939], [9.1e-05, 5.542845, 43.316317], [2.772091, 2.770845, 27.635561], [2.772091, 2.770845, 35.475939], [2.772091, 2.770845, 43.316317], [2.771209, 5.542769, 25.675466], [2.771209, 5.542769, 33.515844], [2.771209, 5.542769, 41.356222], [5.538635, 2.770343, 25.675466], [5.538635, 2.770343, 33.515844], [5.538635, 2.770343, 41.356222], [2.772973, 5.542921, 21.755277], [2.772973, 5.542921, 29.595655], [2.772973, 5.542921, 37.436033], [2.772973, -0.001079, 45.276411], [0.005547, 2.771347, 29.595655], [0.005547, 2.771347, 37.436033], [0.005547, 2.771347, 45.276411]]}, "structure_after_relaxing_A": {"symbols": ["O", "O", "O", "O", "O", "O", "O", "O", "O", "O", "O", "O", "O", "O", "O", "O", "O", "O", "O", "O", "O", "O", "O", "O", "O", "O", "O", "O", "O", "O", "O", "O", "O", "Nb", "Nb", "Nb", "Sb", "Sb", "Sb", "Sb", "Sb", "Nb", "Nb", "Nb", "K", "K", "K", "Na", "Na", "Na", "K", "K", "Na", "Na", "Na", "O", "O", "O", "O", "O", "O", "O", "O", "O", "O", "O", "O", "O", "O", "O", "O", "O", "O", "O", "O", "O", "O", "O", "O", "O", "O", "O", "O", "O", "O", "O", "O", "O", "O", "O", "O", "O", "O", "O", "Ti", "Ti", "Ti", "Ti", "Ti", "Ti", "Ti", "Ti", "Ti", "Ti", "Ti", "Ti", "Ti", "Sr", "Sr", "Sr", "Pb", "Pb", "Pb", "Sr", "Sr", "Sr", "Sr", "Pb", "Pb", "Pb"], "cell": [[5.544, 0.0, 0.0], [0.0, 5.544, 0.0], [9.1e-05, -0.001155, 47.236506]], "positions": [[1.438527, 1.391493, 47.106517], [1.29909, 1.477998, 7.783863], [1.297625, 1.473549, 15.675007], [4.099207, 1.327668, 7.913722], [4.102887, 1.328199, 15.824936], [1.418917, 4.180851, 47.175492], [1.444859, 4.215492, 7.908298], [1.437866, 4.211936, 15.815781], [4.244976, 4.065162, 8.038156], [4.244122, 4.066175, 15.958895], [0.075843, 0.105315, 2.000359], [0.072021, 0.105549, 9.891063], [0.092994, 0.135303, 17.811641], [2.679684, 2.723095, 1.980073], [2.659535, 2.704265, 9.886394], [2.620616, 2.685613, 17.793397], [1.277229, 1.484561, 4.082136], [1.294156, 1.47186, 11.993661], [1.237455, 1.524541, 19.98514], [4.087402, 1.310991, 3.944993], [4.100564, 1.327021, 11.861253], [3.982931, 1.179322, 19.814562], [1.45865, 4.231303, 3.964569], [1.443535, 4.215719, 11.871776], [1.578975, 4.331752, 19.841446], [4.267725, 4.055256, 3.831179], [4.249943, 4.07088, 11.739369], [4.358313, 3.959061, 19.581956], [5.470629, 5.436523, 5.936788], [5.472078, 5.437191, 13.841967], [2.886032, 2.836831, 5.942071], [2.884564, 2.838474, 13.846636], [2.92624, 2.851108, 21.719265], [-0.008652, -0.080841, 0.055836], [3.3e-05, 5.54358, 7.91101], [0.002781, 5.544266, 15.81688], [2.772033, 2.77158, 7.91101], [2.770258, 2.768511, 15.826145], [-0.001725, 5.538571, 3.974252], [4.9e-05, 5.54337, 11.866515], [0.009177, 5.531299, 19.78086], [2.767744, 2.770277, 3.948895], [2.772049, 2.77137, 11.866515], [2.795836, 2.768054, 19.800478], [2.780533, 5.520166, 1.964731], [2.783149, 5.531716, 9.88883], [2.794128, 5.517271, 17.776553], [-0.031726, 2.679157, 2.001978], [0.020501, 2.750632, 9.888571], [0.043583, 2.732928, 17.752713], [2.760117, 0.011959, 5.937301], [2.76095, 0.011023, 13.8442], [5.517217, 2.789966, 5.945593], [5.523598, 2.792107, 13.844459], [5.535753, 2.871577, 21.935669], [1.386796, 1.342387, 23.56809], [1.400247, 1.370862, 31.470438], [1.445053, 1.373232, 39.31132], [4.12123, 1.317394, 23.72471], [4.141221, 1.368161, 31.635797], [4.198118, 1.421465, 39.452299], [4.19721, 1.449408, -0.011759], [1.409595, 4.137043, 23.679493], [1.402961, 4.173529, 31.475703], [1.418595, 4.195387, 39.332603], [4.131472, 4.136478, 23.840269], [4.143935, 4.170828, 31.641062], [4.145762, 4.222687, 39.461657], [4.152166, 4.185217, 0.052961], [0.106402, -0.03951, 25.655963], [0.116437, 0.002781, 33.515844], [0.095261, 0.088361, 41.353538], [2.669592, 2.689586, 25.666276], [2.656734, 2.76727, 33.515844], [2.768113, 2.767093, 41.347504], [1.416592, 1.312835, 27.730292], [1.400247, 1.370862, 35.561251], [1.482134, 1.346739, 43.386046], [4.133085, 1.321556, 27.590478], [4.141221, 1.368161, 35.395892], [4.238244, 1.471084, 43.273987], [1.391298, 4.118458, 27.681645], [1.402961, 4.173529, 35.555986], [1.396989, 4.1808, 43.342581], [4.139078, 4.129881, 27.520308], [4.143935, 4.170828, 35.390627], [4.116715, 4.267814, 43.237713], [5.41261, 5.370199, 21.732803], [5.432499, 5.457411, 29.590207], [5.427745, 5.538909, 37.436033], [5.471359, 5.586864, 45.274361], [2.88212, 2.784483, 29.593273], [2.887448, 2.77442, 37.436033], [2.89963, 2.827724, 45.260139], [-0.002444, 5.664438, 23.689867], [9.1e-05, 5.542845, 31.55575], [-0.044629, 5.487708, 39.377968], [2.768616, 2.863807, 23.738433], [2.772091, 2.770845, 31.55575], [2.7136, 2.732242, 39.402026], [2.743637, 2.68641, 0.072642], [3.4e-05, 5.661584, 27.627886], [9.1e-05, 5.542845, 35.475939], [-0.02902, 5.452708, 43.273437], [2.773975, 2.843265, 27.632277], [2.772091, 2.770845, 35.475939], [2.706253, 2.71903, 43.347388], [2.769941, 5.617321, 25.674665], [2.771209, 5.542769, 33.515844], [2.723829, 5.498848, 41.342907], [5.542201, 2.975482, 25.629826], [5.538635, 2.770343, 33.515844], [5.397782, 2.638633, 41.344195], [2.766622, 5.57307, 21.869459], [2.775335, 5.582442, 29.600023], [2.772973, 5.542921, 37.436033], [2.749895, -0.064567, 45.258649], [0.004727, 2.890087, 29.58633], [0.005547, 2.771347, 37.436033], [-0.109083, 2.624644, 45.244528]]}}, "run_times": ["r²SCAN relaxation of a strained layer in the DFT code, 4 runs (20 atoms): 84 to 101 s each on 16 vCPUs (Intel Xeon).", "r²SCAN bands and permittivity of a strained layer in the DFT code, 2 runs (20 atoms): 122 to 157 s each on 16 vCPUs (AMD EPYC, Intel Xeon).", "r²SCAN, HSE06, dielectric-dependent hybrid and spin–orbit levels of a strained layer in the DFT code, 2 runs (20 atoms): 123 to 171 s each on 16 vCPUs (AMD EPYC, Intel Xeon).", "r²SCAN relaxation of the superlattice (120 atoms): 354 s on 16 vCPUs (Intel Xeon)."]}